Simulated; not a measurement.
{"material": "amorphous InGaZnO₄", "defect": "Ca in place of Zn", "method": "These results are calculated by density functional theory, in the hybrid HSE06 unless a key names another functional. The film is modelled by 6 periodic cells, with no surface, which were chosen from 8 for a low energy and a wide gap. First the learned potential PET-MAD-S 1.6 quenched them from the melt at about 60 K/ps, with springs to keep hot anions from pairing. r²SCAN then aged each by keeping whichever of over 100 local disturbances lowered it, and r²SCAN+rVV10 relaxed it to zero stress. Plain r²SCAN then relaxed its atoms once more. Each site is a random Zn atom of a cell. The film only relaxes about the defect, and isn't melted or annealed with it, so an impurity that was there during growth may be bonded otherwise. Our plane-wave PAW DFT code relaxed each charge at fixed volume and spin, first in r²SCAN (500 eV) from distorted starts and from the neighbouring charges' structures, and then in HSE06 (450 eV) from the best of those, at the k-point (¼, ¼, ¼), with Γ too for the band edges. Spin–orbit coupling and zero-point motion are left out. Charged cells have Kumagai and Oba's correction, and vertical levels that of Gake et al., both in our own code, with the film's dielectric constants from perturbation theory in r²SCAN, at Γ in one to three of its cells.", "known_error": "In our tests, mostly on vacancies, H and main-group guests in oxides and nitrides, a site's thermodynamic level in HSE06 moved by 0.05 eV in VASP at the same structures (root mean square), by 0.2 in a cell four times as large, and by 0.2 with 60% more starts, which moved a mean of six sites by 0.1. Most hardly moved, and a few by 1 eV or more. Those starts moved HSE06's vertical levels by 0.4 eV, and formation energies in both HSE06 and r²SCAN by 0.2, apart from two sites in Si₃N₄. Where we compared them, HSE06's gaps of such cells lay from about 1.5 eV under measured ones (SiO₂ and AlN) to about 1 over (Nb₂O₅), so whether a level near an edge is in a real film's gap isn't settled.", "check_against_measurements": "In HSE06, eleven vertical levels in amorphous oxides were 0.9 eV from measured absorption, photoemission and detrapping energies (root mean square), which misses our bar of 0.6, though an absorption also has the attraction that these leave out. The error in a change was 1.2 eV, against 2.1 for predicting none. HSE06's thermodynamic levels in two silicate glasses failed against redox potentials in melts: under 80% of pairs were in order, and changes were worse than predicting none. A melt compensates each charge and these cells don't, and the errors follow the defect's charge, by about 1 eV for each unit.", "definitions": "A level is the Fermi level at which two relaxed charges are equal in energy, whatever barrier lies between them. A vertical level keeps the atoms of its first charge, and has no attraction between electron and hole. Each method's edges are its own highest filled and lowest empty levels of the same cell with nothing added. They can be tail states, and they and the film's own traps can lie on the miscoordinated atoms that a fast quench leaves. U is the level at which a charge gains an electron less that at which it loses one. It is given only at sites where every carrier is on or beside the defect, and the spin on the Ca changes in both steps with no bond between anions made or broken, so its mean needn't be the difference of the mean levels. A carrier counts as spread if under about half of it lies in a sphere of 15 atoms' volume. So small a cell can't hold a shallow, hydrogen-like state. A state with no unpaired electron is spin-restricted. Each method has its own state of each charge, which is the lowest that it found, except that one with a spread carrier has to be 0.7 eV lower to count, and one with a carrier trapped elsewhere 0.5 eV. Charges that weren't tried can be lower, as the film itself can trap further carriers. A bond is any contact within 0.45 Å of the covalent radii's sum that no third atom bridges at over 80°. Formation energies have the Fermi level at the method's own valence edge, and exchange atoms with fcc Ca and hcp Zn. They leave out what the glass itself gained, where undoing the defect shows a gain. If the Ca held all the change, its formal valence would be the charge plus 2. An atom's spin or share is that in its Voronoi cell.", "charges_tried": ["+1", "0", "−1"], "site": "3 of 6", "place_angstrom": [9.83, 5.36, 3.58], "bonds_of_the_Zn_that_was_there_in_r2scan": "O at 2.00, O at 2.11, O at 2.14, O at 2.18, O at 2.19 Å", "the_host_cells_atoms_by_number_of_bonds_in_r2scan": {"Ga": {"4": 9, "5": 6}, "In": {"5": 5, "6": 10}, "O": {"3": 24, "4": 36}, "Zn": {"4": 10, "5": 5}}, "structure_before_relaxing_made_from_the_r2scan_host": {"lattice_angstrom": [[11.193, -0.262, -0.136], [-0.263, 10.803, -0.078], [-0.131, -0.079, 10.673]], "positions_angstrom": {"Ga1": [0.13, 7.38, 0.63], "Ga2": [2.57, 9.74, 6.59], "Ga3": [3.86, 1.04, 4.49], "Ga4": [5.54, 6.13, 0.78], "Ga5": [6.96, 1.76, 7.5], "Ga6": [9.32, 9.32, 11.38], "Ga7": [7.17, 3.53, 2.09], "Ga8": [4.3, 9.15, 3.38], "Ga9": [9.48, 0.46, 6.67], "Ga10": [1.56, 3.1, 3.45], "Ga11": [9.74, 8.74, 3.86], "Ga12": [3.21, 8.13, 0.65], "Ga13": [6.94, 7.1, 3.56], "Ga14": [5.36, 2.3, 10.32], "Ga15": [8.97, 8.47, 6.85], "In16": [2.09, 1.77, 6.79], "In17": [7.76, 2.2, 4.61], "In18": [4.68, 3.79, 7.03], "In19": [1.55, 6.71, 3.29], "In20": [4.29, 6.9, 5.77], "In21": [10.52, 3.91, 1.05], "In22": [4.56, 4.21, 3.6], "In23": [0.8, 10.43, 9.0], "In24": [10.08, 5.67, 8.34], "In25": [3.47, 1.12, 1.37], "In26": [7.38, 5.16, 6.05], "In27": [1.71, 4.87, 6.41], "In28": [4.36, 10.01, 8.98], "In29": [6.05, 9.75, 5.97], "In30": [10.47, 2.58, 8.89], "O31": [6.67, 5.79, 10.16], "O32": [5.87, 8.57, 9.52], "O33": [6.16, 5.68, 4.44], "O34": [0.9, 1.2, 2.87], "O35": [2.98, 0.22, 8.07], "O36": [9.38, 7.53, 10.98], "O37": [10.04, 7.03, 6.79], "O38": [8.85, 4.21, 4.88], "O39": [2.71, 8.86, 9.72], "O40": [5.22, -0.16, 4.45], "O41": [5.42, 5.82, 7.2], "O42": [2.51, 4.77, 2.8], "O43": [8.6, 4.72, 1.95], "O44": [3.66, 4.84, 5.39], "O45": [9.15, 9.92, 8.02], "O46": [8.77, 7.16, 3.83], "O47": [5.62, 4.69, 1.85], "O48": [3.22, 7.77, 4.12], "O49": [0.42, 6.83, 9.6], "O50": [-0.2, 3.56, 3.12], "O51": [3.35, 2.34, 3.22], "O52": [8.77, 1.85, 7.92], "O53": [-0.13, 6.12, 1.99], "O54": [9.45, 4.27, 9.84], "O55": [0.45, 5.91, 4.91], "O56": [8.03, 5.49, 7.95], "O57": [7.86, 10.2, 0.2], "O58": [9.86, 1.55, 5.19], "O59": [4.2, 8.91, 6.79], "O60": [9.37, 9.59, 5.44], "O61": [5.9, 2.95, 8.68], "O62": [3.92, 3.08, 0.32], "O63": [7.15, 2.77, 0.35], "O64": [11.04, 4.04, 7.35], "O65": [5.83, 8.32, 4.36], "O66": [7.58, 0.6, 5.98], "O67": [0.3, 1.29, 7.91], "O68": [6.65, 3.17, 6.26], "O69": [9.58, 9.92, 2.47], "O70": [3.78, 6.37, 0.36], "O71": [10.19, 1.86, 0.18], "O72": [6.25, 0.13, 8.1], "O73": [2.97, 10.47, 2.74], "O74": [1.63, 8.0, 1.54], "O75": [8.46, 1.89, 2.61], "O76": [1.28, 3.08, 5.32], "O77": [-0.26, 9.97, 10.75], "O78": [1.03, 9.05, 7.35], "O79": [1.89, 1.07, 10.51], "O80": [2.33, 6.77, 6.89], "O81": [4.07, 2.02, 6.03], "O82": [2.71, 3.54, 7.93], "O83": [0.37, 8.59, 4.12], "O84": [4.63, 8.82, 1.57], "O85": [7.16, 8.22, 7.02], "O86": [6.14, 2.79, 3.45], "O87": [6.78, 7.31, 1.72], "O88": [5.08, 0.62, 0.07], "O89": [1.14, 3.99, 0.0], "O90": [2.34, 0.1, 5.33], "Zn91": [2.28, 2.82, 9.67], "Zn92": [7.39, 9.79, 8.87], "Zn93": [10.49, 3.36, 5.53], "Zn94": [0.44, 1.03, 1.0], "Zn95": [2.74, 4.76, 0.84], "Zn96": [8.29, 6.26, 0.84], "Zn97": [6.44, 6.92, 8.48], "Zn98": [6.34, 9.05, 0.74], "Zn99": [7.48, 4.16, 9.4], "Zn100": [1.2, 10.24, 3.52], "Zn101": [8.39, 1.27, 0.77], "Zn102": [10.22, 1.29, 3.25], "Zn103": [0.48, 7.66, 5.94], "Zn104": [1.86, 7.53, 8.55], "Ca105": [9.83, 5.36, 3.58]}}, "gap_in_hse06_ev": 2.7, "gap_in_r2scan_ev": 1.5, "levels": [{"charges": "+1/0", "above_valence_edge_in_hse06_ev": 0.38, "below_conduction_edge_in_hse06_ev": 2.32, "above_valence_edge_in_r2scan_ev": -0.16, "notes_on_hse06": ["Here the spin changes on the atoms beside the Ca, and hardly on the Ca itself."]}, {"charges": "0/−1", "above_valence_edge_in_hse06_ev": null, "below_conduction_edge_in_hse06_ev": null, "notes_on_hse06": ["Here there is no value, as a carrier is spread over the cell at charge −1."]}], "vertical_levels": [{"from_charge": "+1", "to_charge": "0", "above_valence_edge_in_hse06_ev": 1.65, "below_conduction_edge_in_hse06_ev": 1.05}], "states_in_hse06": [{"charge": "+1", "unpaired_electrons": 1, "carriers": "on or beside the defect", "lowest_of_the_charges_tried_at_fermi_levels": "below 0.38 eV", "formation_energy_in_r2scan_ev": -3.51, "correction_included_in_hse06_ev": 0.2, "bonds_of_the_added_Ca": "O at 2.20, O at 2.23, O at 2.31, O at 2.32, O at 2.35, O at 2.49 Å", "atoms_with_most_spin": [{"atom": "O50", "spin": 0.81, "from_the_added_atom_angstrom": 2.5, "bonds": "Ga at 1.93, In at 2.14, Ca at 2.49 Å"}], "other_minima": [{"uncorrected_energy_over_this_in_hse06_ev": 0.3, "unpaired_electrons": 1, "carriers": "some trapped elsewhere in the film"}], "unpaired_electrons_tried_in_either_method": [1], "starts": {"HSE06": 3, "r²SCAN": 15}, "largest_force_ev_per_angstrom": 0.035, "relaxed_positions_of_atoms_that_moved_over_0.15_angstrom": {"O33": [6.29, 5.57, 4.36], "O36": [9.43, 7.54, 11.14], "O38": [8.85, 4.06, 5.05], "O46": [8.63, 7.32, 3.81], "O50": [-0.08, 3.71, 3.04], "O53": [0.0, 6.01, 1.91], "O55": [0.63, 5.94, 4.92], "O65": [5.69, 8.22, 4.45], "O67": [0.41, 1.33, 8.02], "O75": [8.6, 1.95, 2.64], "Zn93": [10.47, 3.21, 5.7], "Zn102": [10.16, 1.02, 3.32]}}, {"charge": "0", "unpaired_electrons": 0, "lowest_of_the_charges_tried_at_fermi_levels": "above 0.38 eV", "formation_energy_in_r2scan_ev": -3.67, "bonds_of_the_added_Ca": "O at 2.21, O at 2.29, O at 2.31, O at 2.32, O at 2.34, O at 2.44 Å", "unpaired_electrons_tried_in_either_method": [0], "starts": {"HSE06": 2, "r²SCAN": 7}, "largest_force_ev_per_angstrom": 0.037, "relaxed_positions_of_atoms_that_moved_over_0.15_angstrom": {"O38": [8.83, 4.05, 5.05], "O46": [8.67, 7.32, 3.79], "O53": [-0.01, 6.1, 1.88], "O55": [0.66, 6.01, 4.95], "O80": [2.48, 6.69, 7.02], "Zn93": [10.46, 3.21, 5.7]}}, {"charge": "−1", "unpaired_electrons": 1, "carriers": "some spread over the cell", "bonds_of_the_added_Ca": "O at 2.21, O at 2.29, O at 2.31, O at 2.33, O at 2.34, O at 2.46 Å", "atoms_with_most_spin": [{"atom": "In23", "spin": 0.03, "from_the_added_atom_angstrom": 7.3, "bonds": "O at 2.09, O at 2.18, O at 2.20, O at 2.21, O at 2.23 Å"}], "unpaired_electrons_tried_in_either_method": [1], "starts": {"HSE06": 2, "r²SCAN": 11}, "largest_force_ev_per_angstrom": 0.04, "relaxed_positions_of_atoms_that_moved_over_0.15_angstrom": {"O38": [8.84, 4.06, 5.05], "O46": [8.67, 7.35, 3.82], "O53": [0.0, 6.11, 1.89], "O55": [0.67, 6.02, 4.97], "O80": [2.53, 6.64, 7.08], "Zn93": [10.48, 3.23, 5.69]}}]}